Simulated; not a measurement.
{"material": "amorphous Al₀.₈Zn₀.₂O₁.₄ on GaN", "family": "amorphous insulators on GaN and silicon carbide", "design": {"channel": "GaN", "host": "Al", "guest": "Zn", "share": 0.2, "nitrogen": 0}, "what": "one cell of amorphous Al₀.₈Zn₀.₂O₁.₄", "formula": "Al44Zn11O77", "method": "Quenched from the melt with the learned potential PET-MAD, which also gave the vibrations, and relaxed with its cell in r²SCAN (our DFT code). The gap with vibrations is from one snapshot, so its difference from the gap at rest is noisy. A gap is at Γ. It passes over one filled level for every 20 anions, and up to as many empty ones that are spread over fewer than ten atoms. Our DFT code is version 0.2.0, and VASP is version 6.6.1, in our patched build r10. PET-MAD gives forces in two ways, as the gradient of its energy and by a quicker direct prediction, which needn't agree with it. This cell was quenched with the gradient, and the glasses in the method's own check against measurements with the direct forces. The optical permittivity is from r²SCAN in VASP.", "check_against_measurements": {"summary": "Barriers for holes were compared with 18 photoemission values from three groups, mostly of simple oxides on GaN. A change of insulator within one group's values was 0.63 eV off, against 1.03 eV for predicting no change, but among the metal oxides alone it was hardly better than predicting no change. Barriers for electrons failed the same check (1.6 eV off, no better than no change), and oxynitrides, the interface's own dipole and the other properties are unchecked.", "properties": {"barrier for holes": {"bar": "missed, with an error in a change of 0.63 eV, where 0.5 was allowed and predicting no change gives 1.03", "least_change_taken_as_resolved": "0.65 eV"}}, "failed": {"barrier for electrons": "an error in a change of 1.63 eV, against a bar of 0.50 and 1.60 for predicting no change"}}, "known_limit": "Against 12 measured cases on GaN and SiC, ten of this method's conduction edges were within about 0.8 eV, as often high as low. MgO's was about 3 eV too low, and that of an oxide of Al and Ti 1.5 eV too high. So a change in the barrier for electrons between insulators was no better than predicting none.", "caveats": ["By our own rule, a cell is partly crystallised if its cations' strongest Bragg peak is over half a perfect crystal's. Glassy ones have 0.15 to 0.4 of it, and some lie between.", "The hybrid's gaps of these glasses can miss those of real films by about 2 eV either way. Silica's is 9.9 eV against a measured 8.9 (Afanas'ev and Stesmans, 2000), and MgO's barriers on GaN are 2.3 eV for holes and 0.1 for electrons, against a measured 1.2 and 2.8 (Supardan and colleagues, 2019)."], "quench_ps": 14.1, "partly_crystallised": false, "density_g_cm3": 3.183, "optical_permittivity_zz": 2.725, "gap_ev": {"r2scan": 3.643, "hse06": 4.827, "dielectric_dependent_pbe0": 6.745, "dielectric_dependent_pbe0_with_vibrations": 6.387}, "cations": {"Al": {"anions_around": 4.295, "median_bond_angstrom": 1.781}, "Zn": {"anions_around": 3.818, "median_bond_angstrom": 1.973}}, "largest_force_left_ev_angstrom": 0.031, "structure_from_learned_potential": {"lattice_angstrom": [[11.798, 0.0, 0.0], [0.0, 11.798, 0.0], [0.0, 0.0, 11.798]], "sites_fractional": [["Al", 0.7817, 0.5689, 0.7971], ["Al", 0.5014, 0.425, 0.1473], ["O", 0.9568, 0.5329, 0.1235], ["O", 0.0051, 0.7848, 0.5916], ["O", 0.3996, 0.6104, 0.4743], ["O", 0.2564, 0.5561, 0.2989], ["Zn", 0.1339, 0.8347, 0.3925], ["Al", 0.7368, 0.1896, 0.7951], ["Al", 0.1432, 0.22, 0.6738], ["O", 0.4476, 0.5505, 0.6919], ["O", 0.2644, 0.311, 0.7139], ["Al", 0.4213, 0.0322, 0.8985], ["O", 0.6142, 0.5912, 0.3434], ["Zn", 0.3335, 0.8978, 0.7131], ["O", 0.4469, 0.3872, 0.8589], ["O", 0.1371, 0.9532, 0.517], ["Al", 0.3108, 0.5951, 0.1622], ["O", 0.9444, 0.2231, 0.2938], ["Al", 0.8894, 0.2151, 0.4388], ["O", 0.0431, 0.515, 0.9227], ["O", 0.789, 0.0628, 0.8533], ["O", 0.8011, 0.6017, 0.9394], ["O", 0.7919, 0.8165, 0.5214], ["Al", 0.2688, 0.0317, 0.2723], ["O", 0.5632, 0.375, 0.2756], ["O", 0.2005, 0.5158, 0.1027], ["O", 0.3928, 0.1115, 0.0166], ["Zn", 0.5867, 0.4838, 0.6431], ["Al", 0.3458, 0.7537, 0.9468], ["O", 0.631, 0.1899, 0.6923], ["O", 0.8726, 0.2232, 0.7408], ["Zn", 0.9404, 0.7713, 0.2091], ["Al", 0.48, 0.0882, 0.1334], ["O", 0.9749, 0.0932, 0.1264], ["O", 0.1451, 0.867, 0.7349], ["Al", 0.4204, 0.67, 0.6119], ["Zn", 0.6185, 0.253, 0.5379], ["Al", 0.9193, 0.3464, 0.6667], ["Al", 0.7494, 0.7332, 0.0134], ["Zn", 0.8656, 0.4149, 0.1758], ["O", 0.0709, 0.097, 0.7142], ["O", 0.1074, 0.6017, 0.6918], ["Al", 0.1123, 0.0927, 0.4705], ["Al", 0.1535, 0.7381, 0.626], ["O", 0.9713, 0.8153, 0.3531], ["Al", 0.6728, 0.2722, 0.0552], ["Al", 0.6577, 0.4491, 0.366], ["Al", 0.5007, 0.11, 0.7034], ["O", 0.3075, 0.747, 0.6586], ["Al", 0.2838, 0.2178, 0.095], ["O", 0.8154, 0.6897, 0.7176], ["Zn", 0.9442, 0.6068, 0.6465], ["O", 0.1852, 0.0907, 0.1126], ["O", 0.2461, 0.2812, 0.9571], ["Al", 0.1887, 0.8033, 0.1449], ["O", 0.1236, 0.8785, 0.036], ["O", 0.5568, 0.0319, 0.837], ["O", 0.428, 0.6367, 0.9169], ["O", 0.664, 0.6938, 0.1225], ["O", 0.7003, 0.8408, 0.9321], ["O", 0.8896, 0.7463, 0.0681], ["Al", 0.9452, 0.6194, 0.9905], ["O", 0.8022, 0.4414, 0.3268], ["Al", 0.4458, 0.2649, 0.2884], ["Al", 0.0772, 0.1729, 0.2164], ["Zn", 0.2146, 0.3833, 0.2975], ["Al", 0.6837, 0.9498, 0.8414], ["Al", 0.5236, 0.6724, 0.4267], ["O", 0.3433, 0.3255, 0.3765], ["O", 0.6288, 0.4157, 0.5092], ["Zn", 0.1554, 0.4144, 0.9833], ["Al", 0.1246, 0.6155, 0.8469], ["O", 0.6759, 0.2738, 0.9031], ["O", 0.8671, 0.473, 0.7193], ["O", 0.9729, 0.1164, 0.5023], ["O", 0.3827, 0.1416, 0.7974], ["O", 0.5855, 0.1861, 0.129], ["O", 0.0485, 0.4665, 0.324], ["Al", 0.9261, 0.4686, 0.4125], ["O", 0.9144, 0.6002, 0.4805], ["O", 0.0212, 0.9962, 0.9021], ["O", 0.2108, 0.7299, 0.8919], ["Zn", 0.6342, 0.8742, 0.555], ["Al", 0.9354, 0.0672, 0.7928], ["Al", 0.823, 0.8315, 0.6694], ["Zn", 0.3226, 0.3011, 0.5336], ["O", 0.0994, 0.699, 0.1971], ["O", 0.5293, 0.1632, 0.3697], ["O", 0.1497, 0.1036, 0.3285], ["O", 0.91, 0.3503, 0.5117], ["Al", 0.5936, 0.4001, 0.8922], ["O", 0.9162, 0.9466, 0.703], ["O", 0.0068, 0.7172, 0.8798], ["Al", 0.0934, 0.8412, 0.8854], ["O", 0.1601, 0.2905, 0.1746], ["Al", 0.5646, 0.6636, 0.2144], ["O", 0.243, 0.5064, 0.8177], ["O", 0.179, 0.6997, 0.48], ["Al", 0.0734, 0.0199, 0.0392], ["O", 0.3687, 0.8936, 0.8844], ["O", 0.3149, 0.7354, 0.0995], ["O", 0.6939, 0.9002, 0.7027], ["O", 0.2166, 0.8924, 0.258], ["Al", 0.0857, 0.5506, 0.2022], ["O", 0.8071, 0.2746, 0.1148], ["Al", 0.1824, 0.4525, 0.6837], ["O", 0.3636, 0.142, 0.2225], ["Al", 0.2563, 0.5772, 0.4463], ["Al", 0.3906, 0.5297, 0.8279], ["O", 0.2342, 0.4649, 0.5442], ["O", 0.587, 0.971, 0.4241], ["Al", 0.6653, 0.0935, 0.3581], ["O", 0.4985, 0.764, 0.3117], ["O", 0.7422, 0.1847, 0.449], ["O", 0.6507, 0.493, 0.793], ["O", 0.4561, 0.1923, 0.5712], ["O", 0.7557, 0.065, 0.2499], ["O", 0.3898, 0.3304, 0.1471], ["O", 0.5472, 0.7328, 0.5591], ["O", 0.3713, 0.9868, 0.384], ["O", 0.0661, 0.3504, 0.6877], ["Al", 0.3379, 0.2788, 0.8399], ["Al", 0.8537, 0.1524, 0.1919], ["O", 0.4492, 0.9871, 0.6217], ["Al", 0.4876, 0.912, 0.3165], ["Al", 0.914, 0.7518, 0.4712], ["O", 0.502, 0.9548, 0.1807], ["O", 0.458, 0.5661, 0.1664], ["Al", 0.0531, 0.9462, 0.6423], ["O", 0.1984, 0.1893, 0.5412], ["Al", 0.4563, 0.0655, 0.4822], ["O", 0.6053, 0.4114, 0.0422]]}, "structure_after_r2scan": {"lattice_angstrom": [[11.819, -0.14, 0.122], [-0.14, 11.524, 0.081], [0.122, 0.081, 12.024]], "sites_fractional": [["Al", 0.7861, 0.5651, 0.801], ["Al", 0.5053, 0.429, 0.145], ["O", 0.9584, 0.5284, 0.124], ["O", 0.0101, 0.7827, 0.588], ["O", 0.403, 0.6078, 0.4754], ["O", 0.2623, 0.5593, 0.3003], ["Zn", 0.1312, 0.832, 0.3904], ["Al", 0.7361, 0.1875, 0.7957], ["Al", 0.1445, 0.2184, 0.6684], ["O", 0.4517, 0.5511, 0.6927], ["O", 0.2632, 0.3077, 0.7146], ["Al", 0.422, 0.034, 0.9007], ["O", 0.6194, 0.5946, 0.3407], ["Zn", 0.3304, 0.8967, 0.7181], ["O", 0.4471, 0.3862, 0.8573], ["O", 0.1332, 0.9546, 0.5136], ["Al", 0.3144, 0.5984, 0.1644], ["O", 0.94, 0.2234, 0.2884], ["Al", 0.8861, 0.2169, 0.4341], ["O", 0.0458, 0.5083, 0.9268], ["O", 0.7876, 0.0582, 0.8524], ["O", 0.8041, 0.5955, 0.9417], ["O", 0.7941, 0.8216, 0.5258], ["Al", 0.2713, 0.0313, 0.2886], ["O", 0.5644, 0.3783, 0.2721], ["O", 0.2018, 0.5197, 0.1073], ["O", 0.3918, 0.1084, 0.0195], ["Zn", 0.5952, 0.4928, 0.644], ["Al", 0.3433, 0.7523, 0.947], ["O", 0.6322, 0.1943, 0.6943], ["O", 0.8733, 0.2185, 0.7382], ["Zn", 0.9394, 0.7705, 0.2083], ["Al", 0.4758, 0.0865, 0.1346], ["O", 0.9691, 0.083, 0.1295], ["O", 0.1467, 0.8651, 0.7326], ["Al", 0.4222, 0.6688, 0.6094], ["Zn", 0.6223, 0.2595, 0.543], ["Al", 0.9213, 0.3442, 0.6629], ["Al", 0.7548, 0.7297, 0.0138], ["Zn", 0.8734, 0.4029, 0.1856], ["O", 0.0696, 0.0929, 0.7088], ["O", 0.1082, 0.5998, 0.6921], ["Al", 0.1076, 0.0962, 0.4673], ["Al", 0.1574, 0.7367, 0.6222], ["O", 0.9684, 0.8165, 0.3506], ["Al", 0.6749, 0.2723, 0.0528], ["Al", 0.6585, 0.4498, 0.3645], ["Al", 0.5001, 0.1128, 0.7048], ["O", 0.3093, 0.746, 0.6544], ["Al", 0.2826, 0.2183, 0.0941], ["O", 0.8148, 0.6877, 0.7187], ["Zn", 0.9457, 0.6086, 0.6454], ["O", 0.1747, 0.0989, 0.1023], ["O", 0.2492, 0.2842, 0.9595], ["Al", 0.1893, 0.8089, 0.1427], ["O", 0.1242, 0.8792, 0.0325], ["O", 0.5573, 0.0322, 0.8384], ["O", 0.4262, 0.6357, 0.9178], ["O", 0.6706, 0.6972, 0.1264], ["O", 0.7025, 0.8329, 0.9286], ["O", 0.8941, 0.7444, 0.0677], ["Al", 0.9474, 0.6139, 0.9921], ["O", 0.8035, 0.439, 0.3295], ["Al", 0.4437, 0.2669, 0.287], ["Al", 0.076, 0.1686, 0.2106], ["Zn", 0.2172, 0.3843, 0.2934], ["Al", 0.6799, 0.945, 0.8415], ["Al", 0.5293, 0.67, 0.4273], ["O", 0.3418, 0.3266, 0.374], ["O", 0.6283, 0.4244, 0.5084], ["Zn", 0.1546, 0.412, 0.9949], ["Al", 0.1248, 0.6113, 0.8451], ["O", 0.6776, 0.2724, 0.9032], ["O", 0.8699, 0.4697, 0.7211], ["O", 0.9683, 0.1183, 0.4967], ["O", 0.384, 0.1423, 0.8004], ["O", 0.5839, 0.1855, 0.1278], ["O", 0.0465, 0.4697, 0.3243], ["Al", 0.9247, 0.4719, 0.4133], ["O", 0.911, 0.6022, 0.4833], ["O", 0.0192, 0.9954, 0.8997], ["O", 0.2103, 0.7282, 0.8918], ["Zn", 0.6364, 0.8781, 0.5552], ["Al", 0.934, 0.0641, 0.7904], ["Al", 0.8151, 0.8314, 0.6716], ["Zn", 0.3254, 0.307, 0.5305], ["O", 0.0975, 0.7029, 0.1987], ["O", 0.523, 0.1643, 0.368], ["O", 0.1468, 0.1048, 0.3259], ["O", 0.9093, 0.3509, 0.5111], ["Al", 0.5923, 0.3981, 0.8915], ["O", 0.9157, 0.9407, 0.7042], ["O", 0.007, 0.7126, 0.8786], ["Al", 0.0948, 0.84, 0.8844], ["O", 0.1582, 0.295, 0.1736], ["Al", 0.5676, 0.67, 0.2168], ["O", 0.2446, 0.506, 0.813], ["O", 0.184, 0.7002, 0.4788], ["Al", 0.0673, 0.0201, 0.0347], ["O", 0.3666, 0.8939, 0.8834], ["O", 0.3143, 0.74, 0.0973], ["O", 0.6873, 0.8996, 0.7036], ["O", 0.2187, 0.894, 0.257], ["Al", 0.0836, 0.5516, 0.2011], ["O", 0.8075, 0.2698, 0.1121], ["Al", 0.1847, 0.4523, 0.6833], ["O", 0.3585, 0.1404, 0.2219], ["Al", 0.2606, 0.5771, 0.4447], ["Al", 0.3918, 0.5306, 0.8263], ["O", 0.2379, 0.4648, 0.5456], ["O", 0.5823, 0.9736, 0.4297], ["Al", 0.6589, 0.0986, 0.3587], ["O", 0.5, 0.7645, 0.3165], ["O", 0.7376, 0.1902, 0.4461], ["O", 0.6522, 0.493, 0.7924], ["O", 0.4586, 0.1982, 0.5727], ["O", 0.7483, 0.0608, 0.2543], ["O", 0.3905, 0.333, 0.1476], ["O", 0.5528, 0.7299, 0.5571], ["O", 0.3683, 0.9859, 0.3943], ["O", 0.067, 0.349, 0.6812], ["Al", 0.3341, 0.2798, 0.8392], ["Al", 0.8496, 0.146, 0.1915], ["O", 0.4475, 0.9891, 0.6258], ["Al", 0.4845, 0.9136, 0.3242], ["Al", 0.914, 0.7565, 0.4731], ["O", 0.4964, 0.9535, 0.1891], ["O", 0.4614, 0.572, 0.1659], ["Al", 0.0529, 0.9416, 0.6413], ["O", 0.1983, 0.1909, 0.5366], ["Al", 0.4546, 0.0678, 0.4882], ["O", 0.6056, 0.4122, 0.038]]}, "run_times": ["r²SCAN and HSE06 on the channel's crystal in our DFT code (4 atoms): 11 s on 16 vCPUs (Intel Xeon).", "melt and quench of the insulator on the channel with PET-MAD, 10 runs (309 atoms): 706 to 2,311 s each on 16 vCPUs (AMD EPYC, Intel Xeon).", "r²SCAN relaxation of the stack in our DFT code, 10 runs (399 atoms): 346 to 827 s each on 16 vCPUs (AMD EPYC, Intel Xeon).", "melt, quench and vibrations of the glass with PET-MAD, on its energy's gradient, 6 runs (132 atoms): 2,473 to 5,121 s each on 4 vCPUs (AMD EPYC, Intel Xeon).", "r²SCAN relaxation of the glass in our DFT code, 6 runs (132 atoms): 145 to 935 s each on 16 vCPUs (AMD EPYC, Intel Xeon).", "levels of the glass in our DFT code, once with HSE06 and twice with dielectric-dependent PBE0, 6 runs (132 atoms): 199 to 347 s each on 16 vCPUs (AMD EPYC, Intel Xeon)."]}